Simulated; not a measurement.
{"formula": "LaPd3Ge2", "space_group": "P6_3/mmc", "property": "plasma frequency and Fermi velocity", "method": {"name": "r²SCAN", "program": "The DFT code and BoltzTraP2 26.3.1", "known_error": "In our tests on 28 metals, its plasma frequencies missed the measured ones by 13% in the median and were mostly too high, most of all in the magnets Fe and FeSn, at 1.7 and 2.6 times the measured."}, "notes": ["BoltzTraP2 interpolated the bands from 192 irreducible k-points. The sums over the Fermi surface are at 300 K, without spin–orbit coupling. The plasma frequency is Drude's, unscreened. All electrons are taken to have one mean free path λ, which isn't calculated. Correlations that make electrons heavier are left out."], "caution": "The crystal's structure or ground state is in some doubt; see the notes after the results.", "structure": {"cell": {"a": 4.342, "c": 13.773}, "sites": [["La", "2b", 0, 0, 0.25], ["Pd", "2a", 0, 0, 0], ["Pd", "4f", "1/3", "2/3", 0.084], ["Ge", "4f", "1/3", "2/3", 0.6053]], "relaxed_in": "r²SCAN", "starting_structure": "a calculated one from the Alexandria database"}, "values": {"plasma_frequency_eV": 5.15, "rms_fermi_velocity_1e5_m_per_s": 6.54, "resistivity_times_mean_free_path_1e-16_ohm_m2": 12.6, "lowest_plasma_frequency_eV": 3.43, "highest_plasma_frequency_eV": 5.82, "resistivity_times_mean_free_path_along_best_axis_1e-16_ohm_m2": 10.1, "resistivity_times_mean_free_path_along_worst_axis_1e-16_ohm_m2": 24.9}, "ground_state": {"method": "r²SCAN", "program": "dft", "energy_above_hull_meV_per_atom": 60, "magnetic_order": "none"}, "notes_on_the_results": {"notes": ["The plasma frequency is 5.82 eV in the ab plane and 3.43 along c, with a root mean square of 5.15. On their own k-mesh, these sums have 0.44 states per eV and atom at the Fermi level.", "The resistivity times λ is 10.1 × 10⁻¹⁶ Ω m² in the ab plane and 24.9 along c, with a harmonic mean of 12.6.", "The remaining notes are on the crystal's structure and ground state.", "The crystal lies 60 meV per atom above another structure of this formula, one from Alexandria in space group C2/m."]}, "run_times": {"this_property": ["r²SCAN single point with band energies (12 atoms, 243 k-points, bands at 48 k-points): 31 s on 4 vCPUs (Intel Xeon).", "r²SCAN single point with band energies, 4 runs (12 atoms, 243 k-points): from 9 s (bands at 81 k-points) to 41 s (bands at 320 k-points) on 16 vCPUs (Intel Xeon), summing to 99 s.", "BoltzTraP2, band interpolation and Boltzmann transport, 3 runs (12 atoms, 9 bands): from 6 s (81 irreducible k-points) to 7 s (48 irreducible k-points) on 4 vCPUs (AMD EPYC), summing to 19 s.", "Together these used 30 vCPU-minutes."]}}